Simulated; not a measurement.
{"material": "Li on InGaP₂(110)", "family": "semiconductors under one contact", "design": {"semiconductor": "InGaP2", "face": "(110)", "contact": "Li"}, "name": "Li on InGaP₂(110)", "semiconductor": "InGaP2", "semiconductor_face": "(110)", "contact": "Li", "contact_structure": "bcc", "contact_space_group": "Im-3m", "spin": "none, so any magnetic order is left out", "terminating_element": null, "segregated_element": null, "method": "Periodic cells of alternating semiconductor and contact, each with two interfaces and its own orientation of the contact, which takes the strain. The learned potential PET-MAD chose each cell's endings and arrangement. Our DFT code then relaxed all but the semiconductor's middle in r²SCAN (PAW, 480 eV). A barrier joins r²SCAN's Fermi level to the bulk's HSE06 band edges through the electrostatic potential in that middle, with spin–orbit coupling in the valence edge. It and the interface energy are means of the cell's two interfaces. The interface energy is against the bulk semiconductor and the strained contact, whose strain energy is the learned potential's, at the chemical potentials given, which are in the middle of any range that is left free, and against the pure element for any added atoms. That with no reservoir has each cell at the potentials that favour it least, of those that the two crystals allow with the difference between the two mixed elements held as given. A relaxation has settled once its forces are under 0.12 eV/Å and the next step promises under 0.03 eV, or once they are under 0.35 eV/Å and two steps have gained under 0.03 eV.", "check_against_measurements": {"summary": "The calculated electron barriers were compared with 84 published values, for cleanly laid metals and a few silicides on 16 semiconductors, and their difference between two semiconductors under one contact was 0.42 eV off (root mean square), or 0.38 eV without two partly finished cases. Diamond, SiC, GaN and ZnO were then set aside, as their barriers had been 0.6 to 1.2 eV off in separate checks of changing the contact, and on the other eleven it was 0.30 eV off, against 0.58 eV for predicting none, with barriers that were 0.16 eV too low on average, and nearly 0.4 eV on ZnS, ZnTe and CdTe. The difference between two contacts on one III–V crystal was worse than predicting none, and so was that between two nitrides or other such compounds on Si or Ge. On Ge, counting a later comparison, six of the seven contacts that were calculated under 0.35 eV measure 0.49 to 0.60. The ordered alloys, InAs, GaSb, AlSb, AlP, BP, BAs, BeTe, CdSe, the polar faces of CdS, compound contacts on any of these but Si and Ge, hole barriers, interface energies and the effect of changing the face are unchecked.", "properties": {"electron barrier": {"bar": "missed, with an error in a change of 0.42 eV, against a bar of 0.40 and 1.50 for predicting no change, once two partly finished cases are counted", "least_change_taken_as_resolved": "0.45 eV"}}, "failed": {"a barrier's change between two contacts on one III–V crystal": "an error in a change of 0.22 eV, against a bar of 0.40 and 0.17 for predicting no change", "a barrier's change between two nitrides or other such compounds on Si or Ge": "an error in a change of 0.36 eV, against a bar of 0.40 and 0.26 for predicting no change"}}, "notes": ["every interface is clean and at 0 K; the search lets the outer 3 to 4 Å of each crystal mix, which for a reactive metal can take up most or all of the contact, as that may be only 11 Å thick", "the search is short and can miss the lowest arrangement, and the barriers have no image lowering or band bending", "the k-mesh is shifted to leave out the zone's centre, so states at a band's very edge aren't sampled; a negative barrier means that the Fermi level lies in the band, and its size is rough", "VASP supplied the band edges' small steps from the k-mesh to the true extrema, and the spin–orbit shift", "the two mixed elements' chemical potentials differ as the energies of formation of InP and GaP do, or as nearly as the contact allows", "InGaP₂ is an ordered crystal, which stands for the alloy with equal parts"], "caution": "Some of these results are doubtful; see the notes after them.", "electron_barrier_eV": -0.16, "hole_barrier_eV": 1.89, "hse06_band_gap_eV": 1.73, "interface_energy_J_per_m2": -2.95, "interface_energy_with_no_reservoir_J_per_m2": -2.59, "values_are": "means over the cells", "cells_without_a_result": 0, "barrier_standard_error_eV": 0.17, "barrier_standard_error_is": "from the difference between a cell's two interfaces", "chemical_potentials_against_the_elements_eV": {"In": -0.35, "Ga": -0.64, "P": -0.35, "Li": 0.0}, "cells": [{"contact_face": "(110)", "contact_strains_percent": [-5.1, -6.0], "area_angstrom2": 45.7, "formula": "Ga13In11Li36P31", "electron_barrier_eV": -0.1, "hole_barrier_eV": 1.83, "interface_energy_J_per_m2": -3.13, "rough_electron_barriers_at_the_semiconductors_upper_and_lower_faces_from_the_field_in_its_middle_eV": [0.23, -0.43], "depth_of_the_deepest_atom_whose_bonding_differs_from_the_bulks_angstrom": 4.0, "k_mesh": [6, 4, 1], "largest_force_eV_per_angstrom": 0.045, "relaxation_settled": true, "thickest_mixed_layer_angstrom": 6.2, "contact_atoms": 36, "contact_atoms_over_3.6_angstrom_from_the_semiconductors": 2, "structure_from_the_learned_potential": {"lattice_angstrom": [[0.0, 5.714, 0.0], [-8.004, 0.0, 0.0], [-0.643, -3.74, 38.658]], "species": ["P", "P", "Li", "Li", "Li", "Li", "P", "Li", "Li", "Li", "In", "Li", "Li", "P", "P", "Li", "Li", "P", "Li", "P", "Ga", "Ga", "In", "In", "P", "P", "Ga", "P", "Ga", "P", "P", "In", "P", "In", "Ga", "P", "Ga", "P", "P", "In", "P", "In", "Ga", "P", "Ga", "P", "P", "In", "P", "In", "Ga", "P", "Ga", "P", "P", "P", "In", "In", "Ga", "Ga", "P", "P", "Li", "Li", "Li", "Li", "P", "P", "Li", "Li", "Li", "Li", "P", "Li", "Li", "Li", "Li", "Ga", "P", "Li", "Li", "Li", "Li", "Li", "Li", "Li", "Li", "Li", "Li", "Li", "Li"], "cartesian_positions_angstrom": [[-1.933, 1.271, -16.402], [-1.958, 4.707, -16.167], [-7.488, 0.415, -16.767], [-4.321, 0.286, -16.775], [-0.427, 2.773, -14.998], [-3.483, 2.792, -15.046], [-5.944, 1.379, -14.787], [-3.406, 5.844, -14.351], [-0.437, 5.787, -14.369], [-5.916, 4.695, -13.702], [-1.962, 2.77, -12.476], [-7.194, 1.772, -12.567], [-4.623, 1.694, -12.5], [-3.922, 4.519, -12.184], [-7.895, 4.451, -12.109], [-1.901, 5.729, -12.001], [-5.814, 3.79, -11.009], [-5.973, 1.404, -10.236], [-0.107, 2.958, -10.128], [-1.994, 1.423, -10.028], [-3.96, 5.718, -10.06], [-7.966, 5.758, -10.023], [-5.949, 2.805, -8.011], [-2.046, 2.906, -7.927], [-7.972, 4.413, -8.038], [-4.022, 4.453, -8.046], [-4.002, 0.0, -6.003], [-6.003, 1.308, -6.003], [0.0, 0.0, -6.003], [-2.001, 1.308, -6.003], [-4.002, 4.406, -4.002], [-6.003, 2.857, -4.002], [0.0, 4.406, -4.002], [-2.001, 2.857, -4.002], [-4.002, 0.0, -2.001], [-6.003, 1.308, -2.001], [0.0, 0.0, -2.001], [-2.001, 1.308, -2.001], [-4.002, 4.406, 0.0], [-6.003, 2.857, 0.0], [0.0, 4.406, 0.0], [-2.001, 2.857, 0.0], [-4.002, 0.0, 2.001], [-6.003, 1.308, 2.001], [0.0, 0.0, 2.001], [-2.001, 1.308, 2.001], [-4.002, 4.406, 4.002], [-6.003, 2.857, 4.002], [0.0, 4.406, 4.002], [-2.001, 2.857, 4.002], [-4.002, 0.0, 6.003], [-6.003, 1.308, 6.003], [0.0, 0.0, 6.003], [-2.001, 1.308, 6.003], [0.002, 4.406, 8.004], [-4.008, 4.429, 8.046], [-5.998, 2.841, 7.963], [-2.014, 2.857, 7.986], [-0.053, 5.725, 9.958], [-3.972, 5.784, 10.018], [-6.001, 1.415, 10.104], [-1.992, 1.428, 10.106], [-5.984, 3.859, 10.75], [-2.115, 3.538, 11.27], [-7.786, 2.07, 11.766], [-4.444, 2.085, 12.211], [-8.06, 4.513, 12.069], [-4.069, 4.637, 12.202], [-6.137, 0.219, 12.323], [-2.066, 6.003, 12.272], [-5.958, 3.84, 13.586], [-0.364, 3.058, 14.12], [-6.445, 1.552, 14.3], [-2.853, 3.83, 14.278], [-4.331, 0.341, 14.525], [-6.505, 5.342, 16.234], [-0.313, 0.028, 14.306], [-4.771, 2.708, 15.771], [-1.023, 4.254, 16.136], [-2.228, 1.959, 16.112], [-3.344, 4.311, 17.184], [-5.835, 3.742, 18.824], [0.753, 2.511, 16.403], [-4.416, 1.273, 18.0], [-1.124, 0.192, 17.942], [-2.582, 2.024, 20.158], [-3.806, -0.6, 20.679], [-6.532, 4.797, 21.908], [-0.741, 3.293, 18.455], [-6.803, 0.88, 19.508], [-1.269, -0.575, 20.895]]}, "structure_relaxed_in_r2scan": {"lattice_angstrom": [[0.0, 5.714, 0.0], [-8.004, 0.0, 0.0], [-0.608, -3.668, 38.673]], "species": ["P", "P", "Li", "Li", "Li", "Li", "P", "Li", "Li", "Li", "In", "Li", "Li", "P", "P", "Li", "Li", "P", "Li", "P", "Ga", "Ga", "In", "In", "P", "P", "Ga", "P", "Ga", "P", "P", "In", "P", "In", "Ga", "P", "Ga", "P", "P", "In", "P", "In", "Ga", "P", "Ga", "P", "P", "In", "P", "In", "Ga", "P", "Ga", "P", "P", "P", "In", "In", "Ga", "Ga", "P", "P", "Li", "Li", "Li", "Li", "P", "P", "Li", "Li", "Li", "Li", "P", "Li", "Li", "Li", "Li", "Ga", "P", "Li", "Li", "Li", "Li", "Li", "Li", "Li", "Li", "Li", "Li", "Li", "Li"], "cartesian_positions_angstrom": [[-1.95, 1.242, -16.361], [-1.93, 4.623, -16.198], [-7.494, 0.391, -16.96], [-4.428, 0.262, -16.862], [-0.307, 2.779, -15.102], [-3.582, 2.809, -15.148], [-5.936, 1.457, -14.731], [-3.391, 5.863, -14.465], [-0.388, 5.814, -14.481], [-5.906, 4.701, -13.779], [-1.954, 2.809, -12.535], [-7.201, 1.764, -12.584], [-4.614, 1.628, -12.543], [-3.901, 4.561, -12.216], [-7.884, 4.48, -12.12], [-1.883, 5.795, -12.064], [-5.792, 3.771, -11.068], [-5.984, 1.435, -10.223], [-0.12, 3.0, -10.154], [-1.985, 1.43, -10.032], [-3.954, 5.717, -10.086], [-7.965, 5.77, -10.039], [-5.953, 2.811, -8.027], [-2.049, 2.91, -7.941], [-7.971, 4.416, -8.018], [-4.025, 4.459, -8.025], [-4.002, 0.0, -6.003], [-6.003, 1.308, -6.003], [0.0, 0.0, -6.003], [-2.001, 1.308, -6.003], [-4.002, 4.406, -4.002], [-6.003, 2.857, -4.002], [0.0, 4.406, -4.002], [-2.001, 2.857, -4.002], [-4.002, 0.0, -2.001], [-6.003, 1.308, -2.001], [0.0, 0.0, -2.001], [-2.001, 1.308, -2.001], [-4.002, 4.406, 0.0], [-6.003, 2.857, 0.0], [0.0, 4.406, 0.0], [-2.001, 2.857, 0.0], [-4.002, 0.0, 2.001], [-6.003, 1.308, 2.001], [0.0, 0.0, 2.001], [-2.001, 1.308, 2.001], [-4.002, 4.406, 4.002], [-6.003, 2.857, 4.002], [0.0, 4.406, 4.002], [-2.001, 2.857, 4.002], [-4.002, 0.0, 6.003], [-6.003, 1.308, 6.003], [0.0, 0.0, 6.003], [-2.001, 1.308, 6.003], [-0.008, 4.388, 7.964], [-4.015, 4.437, 8.03], [-5.997, 2.848, 7.986], [-2.03, 2.86, 8.018], [-0.048, 5.695, 9.948], [-3.992, 5.778, 10.064], [-6.032, 1.392, 10.064], [-1.987, 1.397, 10.073], [-5.948, 3.723, 10.905], [-2.137, 3.422, 11.434], [-7.828, 2.054, 11.798], [-4.355, 2.147, 12.714], [-8.06, 4.53, 12.048], [-4.083, 4.64, 12.222], [-6.112, 0.263, 12.278], [-2.084, 6.033, 12.304], [-6.027, 3.958, 13.697], [-0.383, 3.008, 14.098], [-6.387, 1.574, 14.273], [-2.773, 3.904, 14.295], [-4.313, 0.254, 14.583], [-6.548, 5.361, 16.34], [-0.308, 0.076, 14.286], [-4.685, 2.672, 15.72], [-0.996, 4.25, 16.119], [-2.173, 1.915, 15.975], [-3.342, 4.276, 17.207], [-5.917, 3.74, 18.957], [0.795, 2.482, 16.408], [-4.465, 1.268, 17.974], [-1.024, 0.184, 17.944], [-2.682, 2.109, 20.159], [-3.857, -0.576, 20.617], [-6.535, 4.911, 21.903], [-0.725, 3.296, 18.415], [-6.739, 0.871, 19.554], [-1.224, -0.578, 20.838]]}}, {"contact_face": "(110)", "contact_strains_percent": [0.7, -0.3], "area_angstrom2": 68.6, "formula": "Ga19In19Li48P45", "electron_barrier_eV": -0.21, "hole_barrier_eV": 1.95, "interface_energy_J_per_m2": -2.77, "depth_of_the_deepest_atom_whose_bonding_differs_from_the_bulks_angstrom": 4.0, "k_mesh": [4, 4, 1], "largest_force_eV_per_angstrom": 0.051, "relaxation_settled": true, "thickest_mixed_layer_angstrom": 7.1, "contact_atoms": 48, "contact_atoms_over_3.6_angstrom_from_the_semiconductors": 0, "structure_from_the_learned_potential": {"lattice_angstrom": [[4.002, 5.714, 0.0], [-8.004, 5.714, 0.0], [0.912, -1.18, 37.274]], "species": ["P", "P", "Li", "Ga", "Li", "Li", "Li", "Li", "Li", "P", "Li", "P", "Li", "Li", "Li", "Li", "In", "Li", "Li", "In", "P", "Li", "P", "P", "Li", "P", "P", "P", "Ga", "Li", "Ga", "Ga", "In", "In", "In", "P", "P", "P", "Ga", "P", "Ga", "P", "Ga", "P", "P", "In", "P", "In", "P", "In", "Ga", "P", "Ga", "P", "Ga", "P", "P", "In", "P", "In", "P", "In", "Ga", "P", "Ga", "P", "Ga", "P", "P", "In", "P", "In", "P", "In", "Ga", "P", "Ga", "P", "Ga", "P", "P", "P", "P", "In", "In", "In", "Ga", "Ga", "Ga", "P", "P", "P", "Li", "Li", "Li", "Li", "Li", "Li", "P", "P", "P", "Li", "Li", "Li", "Li", "Li", "Li", "Li", "Li", "Li", "Li", "In", "In", "P", "P", "Li", "Li", "Li", "Li", "Li", "Li", "Li", "Li", "Li", "Li", "Li", "Li", "Li", "Li", "Li", "Li"], "cartesian_positions_angstrom": [[-4.447, 5.026, -17.001], [2.663, 5.683, -15.905], [-1.776, 8.492, -16.709], [1.059, 3.755, -16.356], [-1.956, 5.311, -16.29], [-6.738, 5.561, -15.913], [-4.635, 9.462, -14.584], [-0.922, 2.45, -15.195], [-3.914, 6.601, -15.024], [-1.461, 7.225, -14.683], [0.431, 5.571, -14.28], [-6.263, 7.649, -14.56], [-4.12, 3.62, -14.728], [3.763, 6.319, -13.753], [-2.197, 8.732, -12.884], [-2.179, 5.714, -12.877], [-1.787, 2.806, -12.508], [-5.791, 5.862, -12.714], [-0.276, 7.375, -12.232], [1.83, 2.962, -12.187], [-4.007, 4.293, -12.153], [2.054, 5.797, -11.97], [-0.038, 4.655, -11.946], [-3.947, 10.19, -12.044], [-1.813, 9.711, -10.568], [-1.95, 7.163, -10.25], [2.009, 7.213, -10.04], [-5.965, 7.013, -10.152], [-3.802, 5.664, -10.162], [-4.051, 8.547, -10.188], [-4.063, 11.52, -9.982], [0.031, 5.786, -9.871], [-1.936, 8.525, -7.978], [-2.01, 2.918, -7.94], [-6.034, 8.553, -7.996], [-4.0, 4.472, -8.08], [-3.981, 10.11, -8.044], [0.01, 4.432, -7.975], [-4.002, 5.714, -6.003], [-2.001, 7.021, -6.003], [4.002, 5.714, -6.003], [-6.003, 7.021, -6.003], [0.0, 5.714, -6.003], [2.001, 7.021, -6.003], [-4.002, 4.406, -4.002], [-2.001, 8.57, -4.002], [-4.002, 10.119, -4.002], [2.001, 2.857, -4.002], [0.0, 4.406, -4.002], [-2.001, 2.857, -4.002], [-4.002, 5.714, -2.001], [-2.001, 7.021, -2.001], [4.002, 5.714, -2.001], [-6.003, 7.021, -2.001], [0.0, 5.714, -2.001], [2.001, 7.021, -2.001], [-4.002, 4.406, 0.0], [-2.001, 8.57, 0.0], [-4.002, 10.119, 0.0], [2.001, 2.857, 0.0], [0.0, 4.406, 0.0], [-2.001, 2.857, 0.0], [-4.002, 5.714, 2.001], [-2.001, 7.021, 2.001], [4.002, 5.714, 2.001], [-6.003, 7.021, 2.001], [0.0, 5.714, 2.001], [2.001, 7.021, 2.001], [-4.002, 4.406, 4.002], [-2.001, 8.57, 4.002], [-4.002, 10.119, 4.002], [2.001, 2.857, 4.002], [0.0, 4.406, 4.002], [-2.001, 2.857, 4.002], [-4.002, 5.714, 6.003], [-2.001, 7.021, 6.003], [4.002, 5.714, 6.003], [-6.003, 7.021, 6.003], [0.0, 5.714, 6.003], [2.001, 7.021, 6.003], [-0.016, 4.414, 8.04], [-4.002, 10.12, 8.042], [-3.978, 4.464, 8.06], [-1.956, 8.571, 7.942], [-2.035, 2.838, 7.986], [-6.021, 8.56, 7.972], [-4.077, 11.44, 10.044], [0.005, 5.719, 10.028], [-3.876, 5.841, 10.037], [1.972, 7.145, 10.15], [-5.997, 7.08, 10.074], [-1.918, 7.236, 10.159], [-4.108, 8.574, 10.38], [-1.817, 9.809, 10.535], [-2.099, 3.786, 11.03], [0.106, 2.748, 10.595], [2.027, 3.233, 12.376], [0.057, 7.773, 11.91], [-4.008, 4.619, 12.092], [-0.079, 4.613, 12.174], [-3.927, 10.233, 12.093], [-2.152, 6.154, 12.556], [2.072, 5.948, 12.493], [-1.886, 9.262, 12.955], [-5.986, 6.184, 12.379], [-2.493, 3.803, 13.907], [-3.941, 8.346, 13.907], [-0.223, 5.67, 14.389], [-3.813, 11.419, 14.252], [-0.113, 2.61, 13.78], [-4.45, 5.498, 14.482], [1.851, 7.068, 15.515], [-1.432, 8.011, 15.304], [-6.002, 7.395, 14.583], [-2.345, 5.582, 15.888], [2.417, 5.464, 17.677], [-5.958, 9.67, 15.536], [-2.752, 10.163, 16.58], [-0.261, 6.299, 17.21], [-0.853, 3.759, 16.456], [-7.459, 7.162, 16.533], [-4.296, 7.197, 16.606], [-3.515, 3.637, 16.559], [1.382, 5.592, 20.736], [-4.104, 9.044, 19.215], [-1.224, 9.012, 18.556], [-2.442, 5.398, 18.485], [0.805, 3.238, 18.778], [-3.451, 11.838, 19.525], [-4.459, 6.242, 20.055], [1.775, 8.049, 18.818]]}, "structure_relaxed_in_r2scan": {"lattice_angstrom": [[4.002, 5.714, 0.0], [-8.004, 5.714, 0.0], [0.853, -1.219, 37.274]], "species": ["P", "P", "Li", "Ga", "Li", "Li", "Li", "Li", "Li", "P", "Li", "P", "Li", "Li", "Li", "Li", "In", "Li", "Li", "In", "P", "Li", "P", "P", "Li", "P", "P", "P", "Ga", "Li", "Ga", "Ga", "In", "In", "In", "P", "P", "P", "Ga", "P", "Ga", "P", "Ga", "P", "P", "In", "P", "In", "P", "In", "Ga", "P", "Ga", "P", "Ga", "P", "P", "In", "P", "In", "P", "In", "Ga", "P", "Ga", "P", "Ga", "P", "P", "In", "P", "In", "P", "In", "Ga", "P", "Ga", "P", "Ga", "P", "P", "P", "P", "In", "In", "In", "Ga", "Ga", "Ga", "P", "P", "P", "Li", "Li", "Li", "Li", "Li", "Li", "P", "P", "P", "Li", "Li", "Li", "Li", "Li", "Li", "Li", "Li", "Li", "Li", "In", "In", "P", "P", "Li", "Li", "Li", "Li", "Li", "Li", "Li", "Li", "Li", "Li", "Li", "Li", "Li", "Li", "Li", "Li"], "cartesian_positions_angstrom": [[-4.51, 5.103, -17.3], [2.598, 5.633, -15.896], [-1.726, 8.532, -16.847], [1.07, 3.597, -16.242], [-1.966, 5.325, -16.388], [-6.702, 5.627, -16.069], [-4.524, 9.386, -14.775], [-1.17, 2.448, -15.345], [-3.964, 6.884, -15.588], [-1.494, 7.319, -14.774], [0.339, 5.553, -14.386], [-6.203, 7.644, -14.502], [-4.095, 3.719, -14.964], [3.808, 6.316, -13.835], [-2.241, 8.797, -13.011], [-2.252, 5.702, -13.158], [-1.764, 2.889, -12.639], [-5.708, 5.903, -12.806], [-0.311, 7.423, -12.323], [1.79, 3.004, -12.201], [-3.987, 4.316, -12.14], [2.057, 5.884, -12.057], [-0.058, 4.756, -12.0], [-3.964, 10.228, -12.016], [-1.82, 9.691, -10.637], [-1.954, 7.157, -10.218], [1.987, 7.2, -10.046], [-5.976, 7.036, -10.128], [-3.806, 5.65, -10.159], [-4.056, 8.536, -10.232], [-4.08, 11.546, -9.976], [0.035, 5.788, -9.884], [-1.954, 8.518, -7.999], [-2.021, 2.897, -7.977], [-6.045, 8.553, -8.018], [-4.01, 4.46, -8.045], [-3.99, 10.115, -8.033], [-0.009, 4.423, -7.961], [-4.002, 5.714, -6.003], [-2.001, 7.021, -6.003], [4.002, 5.714, -6.003], [-6.003, 7.021, -6.003], [0.0, 5.714, -6.003], [2.001, 7.021, -6.003], [-4.002, 4.406, -4.002], [-2.001, 8.57, -4.002], [-4.002, 10.119, -4.002], [2.001, 2.857, -4.002], [0.0, 4.406, -4.002], [-2.001, 2.857, -4.002], [-4.002, 5.714, -2.001], [-2.001, 7.021, -2.001], [4.002, 5.714, -2.001], [-6.003, 7.021, -2.001], [0.0, 5.714, -2.001], [2.001, 7.021, -2.001], [-4.002, 4.406, 0.0], [-2.001, 8.57, 0.0], [-4.002, 10.119, 0.0], [2.001, 2.857, 0.0], [0.0, 4.406, 0.0], [-2.001, 2.857, 0.0], [-4.002, 5.714, 2.001], [-2.001, 7.021, 2.001], [4.002, 5.714, 2.001], [-6.003, 7.021, 2.001], [0.0, 5.714, 2.001], [2.001, 7.021, 2.001], [-4.002, 4.406, 4.002], [-2.001, 8.57, 4.002], [-4.002, 10.119, 4.002], [2.001, 2.857, 4.002], [0.0, 4.406, 4.002], [-2.001, 2.857, 4.002], [-4.002, 5.714, 6.003], [-2.001, 7.021, 6.003], [4.002, 5.714, 6.003], [-6.003, 7.021, 6.003], [0.0, 5.714, 6.003], [2.001, 7.021, 6.003], [0.009, 4.441, 8.031], [-3.981, 10.151, 8.025], [-3.978, 4.47, 8.028], [-1.956, 8.566, 7.97], [-2.018, 2.866, 8.009], [-5.977, 8.578, 7.975], [-4.074, 11.494, 10.053], [0.017, 5.814, 10.03], [-3.828, 5.796, 10.064], [2.012, 7.199, 10.142], [-5.985, 7.088, 10.054], [-1.928, 7.252, 10.162], [-4.099, 8.507, 10.524], [-1.837, 9.828, 10.561], [-2.017, 3.54, 11.506], [0.18, 2.969, 10.388], [1.994, 3.289, 12.441], [-0.093, 7.68, 12.141], [-4.011, 4.602, 12.096], [-0.034, 4.723, 12.123], [-3.934, 10.287, 12.073], [-2.212, 6.055, 12.949], [2.079, 5.999, 12.592], [-1.939, 9.341, 12.969], [-5.955, 6.231, 12.394], [-2.783, 3.683, 14.194], [-3.937, 8.411, 13.992], [-0.165, 5.651, 14.446], [-3.818, 11.451, 14.281], [-0.144, 2.703, 13.817], [-4.585, 5.514, 14.657], [1.912, 7.091, 15.488], [-1.339, 8.115, 15.285], [-6.026, 7.463, 14.509], [-2.329, 5.628, 15.791], [2.439, 5.433, 17.651], [-5.909, 9.659, 15.594], [-2.866, 10.112, 16.622], [-0.236, 6.353, 17.202], [-0.902, 3.777, 16.507], [-7.297, 7.16, 16.572], [-4.117, 7.376, 16.577], [-3.61, 3.851, 16.946], [1.33, 5.561, 20.588], [-4.117, 8.857, 19.324], [-1.504, 8.848, 18.502], [-2.336, 5.55, 18.554], [0.902, 3.073, 18.83], [-3.679, 11.702, 19.529], [-4.834, 6.146, 19.279], [1.811, 7.999, 18.812]]}}], "notes_on_the_results": {"notes": ["in cells 1 and 2 the two interfaces together are rich in the semiconductor's anions, as the search could choose among a face's endings and add atoms; a real contact with fewer to draw on could have another barrier", "in cell 2 none of the contact's atoms is clear of the semiconductor's, so the Fermi level is the reacted layer's, which needn't be a metal", "at electron barriers under 0.15 eV the Fermi level is inside r²SCAN's own conduction band, whose electrons may hold the barrier up", "in all of its cells the two crystals have mixed, so the interface isn't abrupt: the barrier there is that of the mixed layer found, and not of the contact's own crystal and face, and the interface energy includes the heat of that reaction, as far as this thin cell and short search let it go", "the search could add or remove atoms at the chemical potentials given, as if from a reservoir, and the interface energy includes what that gained; had the two crystals been their only source, with pure elements left over or the alloy's proportions shifted, the same cells would give −2.59 J/m², or less if those elements reacted in turn", "in cells 1 and 2 the thin contact has sheared, changed its structure or lost its order, as most atoms in its middle have left its crystal's sites, and the interface energy includes what that gained"]}, "run_times": ["structure search with the learned potential PET-MAD, 4 runs (91 to 174 atoms): 481 to 794 s each on 16 vCPUs (AMD EPYC).", "r²SCAN relaxation in our DFT code, 2 runs (91 to 131 atoms): 105 to 254 s each on 16 vCPUs (Intel Xeon).", "r²SCAN single point in our DFT code (91 atoms): 346 s on 16 vCPUs (Intel Xeon).", "r²SCAN single point in our DFT code (131 atoms): 162 s on 16 vCPUs (Intel Xeon)."]}